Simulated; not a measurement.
{"formula": "BaSrCu2O4", "space_group": "Amm2", "property": "phonon spectrum", "method": {"name": "harmonic phonons by finite displacements in r²SCAN", "program": "The DFT code for the forces and phonopy 4.13 for the interpolation, with our own scripts for the force constants and sums", "known_error": "In our tests of r²SCAN on magnetic insulators, mostly with a U, the highest optical frequency at Γ, without any longitudinal shift, was typically 1% from the measured one and at worst 35% (17 crystals), and the entropy, which lacks the spins' part, up to 22% too low (4)."}, "notes": ["The force constants are from frozen waves at 8 distinct wavevectors, on a superlattice that is at least 7 Å across.", "Its magnetic state has less symmetry than its space group, as has any distortion that comes with it, which can split modes, and where it makes two kinds of one named point, the softer is listed.", "The LO–TO splitting is from Born charges and ε∞ found by perturbation theory with PBEsol+U, on the crystal as relaxed in PBEsol+U, with a U of 7 eV on Cu, so the longitudinal modes and the highest frequency are less sure than the rest.", "The optical frequencies at Γ are without the shift of the longitudinal modes.", "On a superlattice under 10 Å across the displacements may be off by 5% or more, since it has few of the long waves on which they rest.", "The sums over the modes are given whether or not the crystal survives to each temperature, and leave out anharmonicity, thermal expansion and the spins' part.", "An instability between the calculated wavevectors could be missed, as could a weak one to a uniform strain.", "The Debye temperature is that of a Debye spectrum with the same mean frequency, and can lie far from the usual one, which rests on the sound waves.", "The dispersion's lines are in the reciprocal axes of the conventional cell, and run from Γ up to the wave that doubles the primitive cell. A point with * is interpolated, which is least sure for the lowest branches, and can make a real mode imaginary. At ζ = 0 the longitudinal modes have their shift for that direction. On a superlattice under 10 Å across, a low mode with * can be off by half or more, as one was in our test of HfVGe. The moments make some equivalent directions unlike. Each line is only one of those, and its indices don't say which.", "Wavevectors q are in the reciprocal axes of the conventional cell.", "The remaining notes are on the crystal's structure and ground state.", "r²SCAN can choose the wrong magnetic order, or give one to a crystal that really has none."], "caution": "The crystal's structure or ground state is in some doubt; see the notes after the results.", "values": {"has_imaginary_modes": false, "highest_frequency_cm-1": 653, "optical_frequencies_at_gamma_cm-1": [71, 96, 102, 121, 141, 157, 163, 169, 197, 230, 240, 248, 274, 302, 303, 442, 459, 519, 526, 578, 591], "highest_longitudinal_frequency_at_gamma_cm-1": 645, "frequencies_at_zone_boundary_cm-1": {"q = (0, 0, 1)": [26, 54, 57, 71, 103, 112, 121, 126, 144, 171, 183, 194, 228, 239, 262, 277, 302, 303, 442, 478, 519, 540, 590, 653], "q = (0, 1/2, 1/2)": [71, 90, 92, 96, 97, 104, 143, 143, 179, 184, 197, 242, 249, 272, 287, 320, 333, 370, 441, 455, 517, 519, 547, 595], "q = (1/2, 0, 0)": [79, 83, 101, 110, 112, 143, 145, 149, 175, 178, 199, 204, 252, 257, 272, 283, 285, 340, 381, 402, 461, 527, 559, 581], "q = (1/2, 0, 1)": [80, 83, 102, 106, 108, 138, 139, 148, 177, 186, 204, 210, 249, 266, 272, 282, 300, 351, 353, 388, 460, 533, 539, 610], "q = (1/2, 1/2, 1/2)": [88, 100, 109, 120, 123, 134, 139, 155, 167, 191, 223, 231, 243, 262, 272, 278, 287, 303, 353, 369, 452, 518, 536, 584]}, "dispersion_cm-1": {"(ζ, 0, 0)": {"ζ = 0": [0, 0, 0, 71, 96, 102, 134, 141, 157, 163, 169, 197, 230, 240, 248, 283, 302, 318, 459, 493, 521, 526, 578, 591], "ζ = 1/8*": [20, 38, 57, 74, 101, 105, 131, 141, 161, 166, 169, 206, 229, 240, 247, 285, 297, 325, 447, 484, 502, 530, 577, 590], "ζ = 1/4*": [42, 73, 81, 102, 109, 114, 129, 142, 170, 173, 177, 218, 224, 246, 250, 287, 289, 339, 424, 456, 476, 530, 570, 586], "ζ = 3/8*": [63, 87, 94, 111, 112, 131, 143, 144, 175, 178, 195, 207, 243, 254, 255, 282, 289, 348, 396, 417, 465, 528, 562, 583], "ζ = 1/2": [79, 83, 101, 110, 112, 143, 145, 149, 175, 178, 199, 204, 252, 257, 272, 283, 285, 340, 381, 402, 461, 527, 559, 581]}, "(0, ζ, 0)": {"ζ = 0": [0, 0, 0, 74, 96, 121, 123, 149, 157, 169, 186, 197, 236, 247, 248, 274, 303, 390, 442, 459, 519, 526, 578, 591], "ζ = 1/4*": [42, 51, 84, 97, 103, 114, 134, 142, 168, 176, 197, 217, 247, 255, 278, 281, 318, 385, 442, 457, 518, 520, 564, 590], "ζ = 1/2*": [72, 90, 92, 96, 96, 102, 141, 147, 177, 185, 197, 242, 251, 271, 287, 318, 333, 371, 441, 455, 517, 519, 547, 595], "ζ = 3/4*": [66, 72, 79, 85, 111, 117, 135, 150, 155, 172, 196, 207, 250, 258, 281, 293, 318, 334, 441, 465, 518, 532, 560, 621], "ζ = 1": [26, 54, 57, 71, 103, 112, 121, 126, 144, 171, 183, 194, 228, 239, 262, 277, 302, 303, 442, 478, 519, 540, 590, 653]}, "(0, 0, ζ)": {"ζ = 0": [0, 0, 0, 71, 96, 102, 121, 141, 157, 163, 197, 201, 230, 240, 248, 274, 302, 303, 442, 492, 519, 538, 578, 645], "ζ = 1/4*": [6, 17, 32, 69, 94, 102, 122, 141, 156, 164, 195, 198, 230, 240, 251, 274, 302, 303, 442, 489, 519, 538, 580, 646], "ζ = 1/2*": [14, 33, 62, 64, 87, 102, 124, 143, 151, 166, 189, 196, 229, 239, 257, 275, 302, 303, 442, 484, 519, 539, 584, 649], "ζ = 3/4*": [22, 48, 57, 78, 91, 103, 125, 138, 144, 169, 184, 195, 228, 239, 261, 276, 302, 303, 442, 480, 519, 540, 588, 652], "ζ = 1": [26, 54, 57, 71, 103, 112, 121, 126, 144, 171, 183, 194, 228, 239, 262, 277, 302, 303, 442, 478, 519, 540, 590, 653]}}, "density_of_states": {"bin_width_cm-1": 40, "percent_of_modes": [1, 5, 16, 14, 9, 8, 11, 9, 4, 3, 3, 4, 3, 7, 4, 1, 0]}, "mean_frequency_cm-1": 263, "mean_frequency_by_element_cm-1": {"Ba": 118, "Sr": 125, "Cu": 220, "O": 355}, "debye_temperature_of_the_mean_frequency_K": 505, "widest_gap_cm-1": 0, "zero_point_energy_meV_per_atom": 48.9, "vibrational_free_energy_meV_per_atom": {"50 K": 49, "100 K": 46, "200 K": 33, "298 K": 10, "600 K": -98, "1000 K": -299}, "vibrational_entropy_J_per_K_mol_atoms": {"50 K": 2.2, "100 K": 7.6, "200 K": 17.9, "298 K": 25.9, "600 K": 41.8, "1000 K": 54.2}, "isochoric_heat_capacity_J_per_K_mol_atoms": {"50 K": 4.7, "100 K": 11.3, "200 K": 18.3, "298 K": 21.3, "600 K": 23.9, "1000 K": 24.5}, "isochoric_specific_heat_at_298_K_J_per_g_K": 0.409, "mean_on_site_force_constant_N_per_m": {"Ba": 130, "Sr": 91, "Cu": 242, "O": 139}, "rms_displacement_along_one_axis_at_298_K_Å": {"Ba": 0.081, "Sr": 0.091, "Cu": 0.082, "O": 0.1}, "rms_displacement_along_one_axis_at_0_K_Å": {"Ba": 0.035, "Sr": 0.042, "Cu": 0.041, "O": 0.062}, "rms_displacement_by_axis_at_298_K_Å": {"Ba": {"a": 0.079, "b": 0.084, "c": 0.08}, "Sr": {"a": 0.092, "b": 0.096, "c": 0.085}, "Cu": {"a": 0.07, "b": 0.102, "c": 0.07}, "O": {"a": 0.088, "b": 0.127, "c": 0.079}}}, "structure": {"cell": {"a": 3.974, "b": 3.785, "c": 16.406}, "sites": [["Ba", "2a", 0, 0, 0], ["Sr", "2b", 0.5, 0, 0.3319], ["Cu", "2a", 0, 0, 0.7288], ["Cu", "2b", 0.5, 0, 0.6064], ["O", "2a", 0, 0, 0.6151], ["O", "2a", 0, 0, 0.8427], ["O", "2b", 0.5, 0, 0.4887], ["O", "2b", 0.5, 0, 0.7226]], "relaxed_in": "r²SCAN", "starting_structure": "a calculated one from the Open Quantum Materials Database"}, "ground_state": {"method": "r²SCAN", "program": "dft", "energy_above_hull_meV_per_atom": 21, "magnetic_order": "antiferromagnetic"}, "notes_on_the_results": {"notes": ["The zone's boundary is listed only where a wave doubles the cell. The softest mode there has 42% of its kinetic energy on Ba, 25% on O, 20% on Cu and 13% on Sr, and moves the atoms mostly along b. O moves furthest.", "The spectrum has no gap wider than 6 cm⁻¹.", "The forces are those of its calculated antiferromagnetic order at 0 K.", "The remaining notes are on the crystal's structure and ground state.", "Without a U, the gap in r²SCAN of a compound with moments on an open d shell can be several times too narrow."]}, "run_times": {"this_property": ["r²SCAN single point, 226 runs (spin-polarised): from 22 s (16 atoms, 240 k-points) to 2.2 min (32 atoms, 120 k-points) on 16 vCPUs (AMD EPYC), summing to 3.6 h.", "PBEsol+U single point, 4 runs (16 atoms, spin-polarised): from 12 s (24 k-points, light settings) to 28 s (50 k-points) on 4 vCPUs (AMD EPYC), summing to 77 s.", "PBEsol+U single point (16 atoms, 196 k-points, spin-polarised): 20 s on 16 vCPUs (AMD EPYC).", "PBEsol+U search for the lowest filling of the orbitals, 2 runs (16 atoms, 12 k-points, spin-polarised, light settings): 11 to 15 s each on 4 vCPUs (AMD EPYC).", "PBEsol+U relaxation (16 atoms, 50 k-points, spin-polarised, 6 steps): 17 s on 16 vCPUs (AMD EPYC).", "PBEsol+U single point with band energies, 3 runs (16 atoms, 196 k-points, spin-polarised): from 31 s (bands at 15 k-points) to 56 s (bands at 156 k-points) on 16 vCPUs (AMD EPYC), summing to 2.3 min.", "PBEsol+U DFPT permittivity and Born charges with their ground state (16 atoms, 112 k-points, further k-points of its own for the field's response, spin-polarised): 2.7 min on 16 vCPUs (AMD EPYC).", "phonopy, phonon spectrum and thermal properties from given force constants (8 atoms): 2 s on 4 vCPUs (AMD EPYC).", "phonopy, phonon density of states from given force constants (8 atoms): 2 s on 4 vCPUs (AMD EPYC).", "phonopy, phonon dispersion from given force constants (8 atoms): 1 s on 4 vCPUs (AMD EPYC).", "Together these used 60 vCPU-hours."]}}